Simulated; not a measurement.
{"formula": "Cs2SbAs2", "space_group": "Fmmm", "property": "Bader charges", "method": {"name": "r²SCAN+rVV10, with Bader's analysis of the density", "program": "our DFT code", "known_error": "In our tests on over 100 crystals, our DFT code's and VASP's mean charges of an element differed by 0.01 e in the median, and by about 0.3 e at most, in perchlorates, where our DFT code's match a calculation with all the electrons."}, "notes": ["A Bader charge is not an oxidation state: in a salt it's usually smaller, and in an alloy it also counts how the atoms share the space.", "Our own script averages the atoms' charges, and gives any maximum of the density on a bond between two like atoms of a non-metal or metalloid to those atoms.", "The values leave out spin–orbit coupling."], "caution": "The crystal's structure or ground state is in some doubt; see the notes after the results.", "structure": {"cell": {"a": 9.952, "b": 10.698, "c": 15.672}, "sites": [["Cs", "8f", 0.25, 0.25, 0.25], ["Cs", "8h", 0, 0.2268, 0], ["Sb", "8i", 0, 0, 0.3395], ["As", "16n", 0.2224, 0, 0.4242]], "relaxed_in": "r²SCAN+rVV10", "starting_structure": "a calculated one, made by putting other elements into a structure from the Materials Project or the Crystallography Open Database and relaxing it with the learned potential PET-OMat"}, "values": {"mean_charges_e": {"Cs": 0.74, "Sb": -0.27, "As": -0.6}, "mean_basin_volumes_Å3": {"Cs": 41.6, "Sb": 45.8, "As": 38.2}}, "ground_state": {"method": "r²SCAN+rVV10", "program": "our DFT code", "energy_above_hull_meV_per_atom": 16, "magnetic_order": "none"}, "notes_on_the_results": {"notes": ["The remaining notes are on the crystal's structure and ground state.", "In r²SCAN+rVV10, a gap as narrow as this crystal's is often half the real one, or less."]}, "run_times": {"this_property": ["Our DFT code, r²SCAN+rVV10 single point with Bader charges (10 atoms, 96 k-points): 31 s on 4 vCPUs (Intel Xeon)."]}}